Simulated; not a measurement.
{"formula": "MgGaGe", "space_group": "R-3m", "property": "band gap", "method": {"name": "HSE06, without phonons or spin–orbit coupling", "program": "dft", "known_error": "In our tests HSE06 closed several narrow gaps, of up to 0.3 eV, and an optical one of 0.75 eV. A zero can also be false where the real crystal has a lower symmetry."}, "values": {"band_gap_eV": 0.0}, "structure": {"cell": {"a": 4.686, "c": 19.811}, "sites": [["Mg", "6c", 0, 0, 0.1153], ["Ga", "6c", 0, 0, 0.3811], ["Ge", "6c", 0, 0, 0.2529]], "relaxed_in": "r²SCAN", "starting_structure": "a calculated one from the Alexandria database"}, "ground_state": {"method": "r²SCAN", "program": "dft", "energy_above_hull_meV_per_atom": 127, "band_gap_eV": 0.0, "magnetic_order": "none"}, "run_times": {"this_property": ["HSE06 single point with band energies (6 atoms, 196 k-points, bands at 6 k-points): 23 s on 16 vCPUs (AMD EPYC)."]}}